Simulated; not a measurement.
{"formula": "NaAgMnCl6", "space_group": "C2", "property": "effective masses", "method": {"name": "r²SCAN+U+rVV10 without spin–orbit coupling or phonons, as the bare bands' conductivity masses, averaged over each edge's carriers at 300 K", "program": "The DFT code and BoltzTraP2 26.3.1"}, "notes": ["A carrier's mass is the harmonic mean over directions.", "The distance to the next band is the least at one k-point, among the states within 0.1 eV of the edge.", "The moments are held in their order, which a real crystal may have lost at 300 K. Another order, even of nearly the same energy, can halve or double a heavy mass.", "Values are capped at 50 mₑ. A heavier mass is only rough, and the interpolation's noise can make it far too light.", "The magnetic cell is 4 times as large as the crystal's primitive cell. That folds the bands, so the next band can be the same one, brought from another wavevector.", "These masses can depend strongly on the U, and with the same U two codes differed by a quarter in one of our tests. Real carriers in such a crystal may hop as small polarons, which are left out.", "The remaining notes are on the crystal's structure and ground state.", "r²SCAN+U+rVV10 can choose the wrong magnetic order, or give one to a crystal that really has none.", "With a U, an order of the d orbitals can distort a crystal far more than it really does."], "caution": "Some of these results are doubtful; see the notes after them.", "values": {"electron_mass_mₑ": 19, "electron_masses_by_direction_mₑ": {"along b": 7.2, "at 9° from [101]": "over 50", "at 17° from [10−1]": "over 50"}, "electron_density_of_states_mass_mₑ": 14, "effective_density_of_conduction_states_at_300_K_per_cm3": 1.3e+21, "distance_to_the_next_conduction_band_of_its_spin_eV": 0.0, "hole_mass_mₑ": 8.9, "hole_masses_by_direction_mₑ": {"along b": 3.1, "at 18° from the normal to the ab plane": "over 50", "at 18° from a": "over 50"}, "hole_density_of_states_mass_mₑ": 8.4, "effective_density_of_valence_states_at_300_K_per_cm3": 6.1e+20, "distance_to_the_next_valence_band_of_its_spin_eV": 0.02}, "structure": {"cell": {"a": 6.882, "b": 10.497, "c": 5.943, "beta": 95.62}, "sites": [["Na", "2a", 0, 0, 0], ["Ag", "2b", 0, 0.681, 0.5], ["Mn", "2b", 0, 0.3359, 0.5], ["Cl", "4c", 0.1313, 0.4995, 0.7398], ["Cl", "4c", 0.1493, 0.1891, 0.738], ["Cl", "4c", 0.1878, 0.8388, 0.7266]], "relaxed_in": "r²SCAN+U+rVV10 (U = 1.7 eV on Mn)", "starting_structure": "a calculated one from the Alexandria database"}, "ground_state": {"method": "r²SCAN+U+rVV10", "program": "dft", "energy_above_hull_meV_per_atom": 22, "magnetic_order": "antiferromagnetic"}, "notes_on_the_results": {"notes": ["Electrons: 7.17 mₑ along b, 64 at 9° from [101] and 160 at 17° from [10−1], with a harmonic mean of 18.6. Their density-of-states mass, with all bands and valleys, is 14.2 mₑ. At the edge's own wavevector, the next band of its spin lies 0.07 eV higher. Among the states within 0.1 eV of the edge, that vertical distance falls to zero.", "Holes: 3.10 mₑ along b, 68 at 18° from the normal to the ab plane and 670 at 18° from a, with a harmonic mean of 8.86. Their density-of-states mass, with all bands and valleys, is 8.43 mₑ. At the edge's own wavevector, the next band of its spin lies 0.19 eV lower. Among the states within 0.1 eV of the edge, that vertical distance falls to about 0.02 eV.", "The gap of these bands, 0.57 eV, is well under HSE06's, 1.55, but HSE06 can overstate the gaps of such compounds, so either may be the nearer.", "The real crystal may be a metal, without these band edges.", "A check of the slopes at some points suggests that the interpolation makes the electrons about 11% too heavy.", "The remaining notes are on the crystal's structure and ground state.", "The crystal's relaxation began in space group P312 with 9 atoms in the primitive cell, and didn't keep that symmetry.", "Against the structure on which the magnetic orders were first compared, the lowest one's relaxation strains the crystal by up to 9.2% and shifts atoms by up to 0.16 Å.", "The crystal has moments on Ag, which has no U, and in our tests on such compounds the gap in r²SCAN+U+rVV10 was typically a third of HSE06's."], "on_the_method": {"known_error": "We have no test on magnets or on bands as narrow as its electrons' and holes', whose masses depend strongly on the functional and the U, and whose real carriers often hop as small polarons."}}, "run_times": {"this_property": ["r²SCAN+U+rVV10 single point with band energies, 8 runs (36 atoms, 192 k-points, spin-polarised): from 2.5 min (bands at 1 k-point) to 14 min (bands at 160 k-points) on 16 vCPUs (Intel Xeon), summing to 71 min.", "BoltzTraP2, band interpolation and Boltzmann transport (36 atoms, 16 bands, 289 irreducible k-points): 4 s on 4 vCPUs (AMD EPYC).", "Together these used 19 vCPU-hours."]}}